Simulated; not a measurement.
{"material": "amorphous SiO₂/largely crystalline HfO₂ with an oxide layer of 75% Ti and 25% Eu", "family": "dipole layers between amorphous silica and largely crystalline hafnia", "design": {"dopant": "Eu", "codopant": "Ti", "share": 75}, "added_cations_1e14_per_cm2": {"Eu": 1.81, "Ti": 5.44}, "method": "Learned potentials made this structure. NEP89 quenched the two films, and PET-MAD relaxed them, and then, with every mass set to 25 u, melted the middle of the stack at 5000 K, held it at 3200 K for 4.5 ps, cooled it to 1400 K in 9 ps and then to 100 K, and relaxed it. r²SCAN in VASP at 420 eV (PAW, Γ point, dipole correction) then relaxed it for up to 12 steps, towards 0.12 eV/Å. Atoms tagged 0 stayed where the potentials put them, and those tagged 2 moved as one body. A threshold shift is the vacuum step of a blank, which is the same stack with a layer of HfO₂, less this stack's. The learned potential is poor for open 4f shells, so it melted Y in place of Eu, and only the DFT relaxation tells the two apart. There Eu is trivalent, with its 4f electrons held in the core, so their levels are left out of the gap. Our DFT code has no PAW file of Eu, Gd or Yb with 4f in the core, so VASP calculated these cells. The undoped ones are our DFT code's.", "check_against_measurements": "This method missed its check: for six elements, differences between mean shifts were 0.32 V off, where 0.25 was allowed and predicting no change gives 0.44. That supports a large change's direction, and not its size. The other quantities are unchecked. No measured shift was compared for Eu. Measured with Ti alone, in other stacks: about +0.25 V for 1 nm of its oxide (Maeng et al., Applied Physics Letters 96, 082905, 2010).", "limits": "There is no silicon channel, gate metal or fixed charge, and the layer was put at the interface by hand. The potentials have no explicit long-range electrostatics. PET-MAD's energies favour large dipoles more than r²SCAN's do, so it probably exaggerates differences between layers. The slab's free faces can set its gap. The melt's height is fixed by an assumed volume for each oxide, which the added thickness mostly repeats.", "note": "This is one small glass. Its step scatters from glass to glass by 0.6 to 1.2 V, depending on the layer, so only the mean of many is a prediction. A state's shares are of its weight inside VASP's PAW spheres, and another division would give other shares.", "zero_of_the_shifts": "The blank only adds HfO₂ to HfO₂, which should shift nothing, yet its vacuum step lies 0.26 ± 0.05 V from that of the stack with no layer, for an unknown cause. So the zero of these shifts is unsure by about that much, and those from the blank were mostly more negative than the measured ones. This layer's mean shift is negative from the blank and positive from the stack with no layer, so the calculation doesn't show which way it moves a threshold.", "threshold_shift_of_all_cells_V": {"mean": -0.197, "standard_error": 0.057, "cells": 125, "mean_from_the_stack_with_no_layer": 0.061}, "r2SCAN": {"vacuum_step_hafnia_less_silica_eV": -2.744, "slab_gap_eV": 2.171, "highest_filled_state_shares": {"O": 0.92, "Si": 0.01, "Hf": 0.0, "Ti": 0.0, "Eu": 0.07}, "lowest_empty_state_shares": {"O": 0.09, "Si": 0.0, "Hf": 0.06, "Ti": 0.85, "Eu": 0.0}, "threshold_shift_V": 1.828, "largest_force_left_eV_per_angstrom": 0.119, "dopants": {"Eu": {"effective_coordination_number": 5.41, "oxygen_bond_angstrom": 2.292, "share_of_its_oxygens_on_Si": 0.7, "share_of_its_oxygens_on_Hf": 0.1}, "Ti": {"effective_coordination_number": 4.67, "oxygen_bond_angstrom": 1.893, "share_of_its_oxygens_on_Si": 0.42, "share_of_its_oxygens_on_Hf": 0.46}}, "Si_O_Si_bridges": 39, "oxygens_on_one_Si": 18, "O_O_bonds": 0}, "structure_from_the_learned_potentials": {"cell_angstrom": [10.5, 10.5, 30.0], "elements": "O O O O O O O O O O Si O O Si O Si O Si Si Si O O Si O Si Si O O O O O O O O O Si Si Si Si O O O O Si Si Si Si O O O O O O Si O Si Si Si O Si Si O O O Si O O O O O O O O O Hf O O Hf O O O O Hf Hf O Hf Hf O O O O O O O Hf Hf Hf O O O Hf O O O O Hf O O O O O Hf Hf O O O O Hf O O O Hf Hf O O Hf Hf O O O Hf O Hf O O Hf Hf O Hf O Hf O O O Ti O O O O O O O Eu O Ti O O Ti Eu Ti Ti O O Ti O O O", "tags": "11111101011001100110110011000111111010000000110010101101010001010100000021221212222211112112111112211221111222121222221121212211222221111121221111111111111111111111111", "positions_angstrom": [[1.859, 4.842, 12.475], [6.827, 7.004, 17.152], [9.538, 9.928, 11.166], [1.457, 0.531, 10.27], [9.586, 5.161, 11.657], [1.673, 8.665, 15.013], [4.453, 9.65, 7.203], [10.221, 0.931, 14.342], [8.537, 1.467, 6.754], [8.565, 7.347, 10.711], [3.162, 4.504, 11.606], [7.376, 3.233, 5.441], [0.946, 4.693, 7.443], [4.739, 3.693, 17.259], [5.767, 0.007, 11.021], [6.876, 3.673, 9.365], [5.668, 2.308, 6.966], [6.679, 5.817, 15.963], [1.718, 2.119, 10.714], [7.638, 4.477, 6.482], [7.442, 4.806, 10.348], [6.961, 2.122, 9.882], [7.037, 1.801, 6.226], [3.736, 7.984, 9.262], [9.46, 2.05, 15.363], [0.008, 10.32, 9.934], [4.227, 7.091, 6.855], [0.634, 2.072, 7.035], [2.06, 8.692, 7.336], [6.486, 8.039, 20.659], [4.354, 4.822, 12.746], [3.504, 5.474, 10.299], [8.086, 5.668, 15.256], [0.67, 2.203, 11.98], [9.94, 6.971, 17.314], [10.15, 5.696, 7.467], [8.868, 8.548, 11.735], [1.544, 3.213, 7.772], [5.978, 0.838, 9.613], [6.539, 0.26, 5.849], [0.088, 8.867, 9.169], [5.784, 6.479, 8.832], [7.687, 3.846, 7.98], [4.573, 2.698, 8.092], [6.12, 9.827, 12.476], [4.56, 6.7, 9.933], [0.469, 8.68, 7.587], [9.09, 5.178, 6.342], [5.295, 7.009, 11.325], [5.279, 3.87, 9.007], [7.452, 8.94, 12.355], [10.352, 9.984, 6.811], [3.099, 2.871, 11.229], [6.688, 0.676, 15.152], [9.738, 0.863, 8.941], [1.025, 1.453, 13.376], [5.798, 6.813, 7.224], [8.81, 5.746, 10.423], [4.536, 1.378, 9.048], [9.944, 0.983, 7.341], [3.575, 8.362, 7.673], [6.079, 4.5, 16.789], [6.461, 5.6, 6.395], [4.904, 2.39, 18.243], [6.073, 9.755, 7.066], [7.878, 1.771, 15.294], [9.519, 5.755, 8.96], [6.605, 8.215, 6.914], [3.15, 3.108, 7.431], [6.627, 10.364, 8.482], [1.504, 2.949, 9.36], [10.481, 7.232, 7.07], [4.667, 1.39, 22.741], [9.894, 4.887, 20.84], [1.165, 8.111, 24.131], [1.162, 9.365, 22.548], [2.115, 2.361, 14.181], [6.414, 5.526, 23.03], [5.081, 8.762, 13.2], [1.167, 6.639, 22.743], [6.413, 4.152, 24.501], [8.161, 9.367, 22.548], [9.914, 5.528, 23.031], [4.667, 2.859, 24.132], [1.885, 8.111, 17.812], [1.347, 4.003, 20.459], [1.183, 9.281, 20.447], [4.485, 10.059, 18.866], [8.164, 6.642, 22.741], [8.59, 2.253, 19.589], [6.062, 2.836, 20.573], [1.168, 4.113, 22.551], [6.302, 0.081, 20.799], [3.762, 3.499, 15.98], [4.703, 1.37, 19.973], [10.043, 1.186, 18.705], [4.606, 4.306, 20.409], [2.916, 1.712, 24.558], [2.914, 4.152, 24.509], [5.338, 1.33, 15.75], [7.921, 3.796, 20.446], [9.91, 1.713, 24.558], [2.916, 6.963, 24.559], [8.011, 5.266, 19.028], [6.44, 0.486, 13.551], [2.943, 9.809, 17.571], [1.147, 5.46, 19.025], [6.414, 9.403, 24.506], [8.165, 1.395, 22.732], [4.665, 6.641, 22.739], [3.148, 0.008, 20.946], [9.912, 0.277, 23.032], [2.856, 6.475, 18.555], [6.413, 6.96, 24.558], [9.914, 6.963, 24.557], [4.671, 9.366, 22.546], [4.662, 4.114, 22.55], [2.914, 0.277, 23.031], [2.439, 6.084, 16.604], [9.857, 10.484, 20.855], [1.164, 1.39, 22.748], [9.781, 6.347, 19.208], [4.666, 8.111, 24.131], [8.165, 7.804, 19.048], [2.915, 9.404, 24.5], [8.165, 2.861, 24.127], [4.572, 8.804, 20.491], [4.805, 7.135, 19.094], [8.165, 4.119, 22.545], [6.419, 1.71, 24.555], [8.164, 8.111, 24.132], [9.913, 4.154, 24.502], [6.417, 0.274, 23.03], [2.736, 7.974, 20.244], [0.776, 2.518, 19.479], [8.306, 8.617, 16.978], [8.073, 9.456, 20.346], [3.305, 2.77, 20.497], [1.165, 2.862, 24.135], [2.96, 5.37, 20.889], [2.916, 5.524, 23.035], [9.91, 9.404, 24.503], [10.287, 7.869, 20.375], [6.327, 5.409, 20.816], [3.546, 1.594, 15.282], [9.956, 3.393, 14.695], [5.644, 6.254, 14.783], [1.211, 10.378, 18.794], [3.599, 0.179, 14.131], [3.32, 7.052, 13.765], [9.846, 8.142, 12.999], [1.328, 10.372, 13.037], [2.578, 4.921, 14.511], [4.051, 8.901, 16.169], [0.194, 9.367, 14.112], [9.976, 1.756, 16.858], [2.553, 0.927, 16.596], [0.959, 7.233, 16.19], [9.56, 5.245, 13.751], [3.578, 8.917, 14.458], [4.931, 6.629, 13.114], [7.129, 9.792, 15.912], [4.081, 4.732, 18.42], [6.638, 6.713, 19.241], [0.693, 6.128, 14.823], [8.584, 10.098, 18.443], [9.815, 8.93, 15.726]]}, "structure_after_r2SCAN": {"cell_angstrom": [10.5, 10.5, 30.0], "elements": "O O O O O O O O O O Si O O Si O Si O Si Si Si O O Si O Si Si O O O O O O O O O Si Si Si Si O O O O Si Si Si Si O O O O O O Si O Si Si Si O Si Si O O O Si O O O O O O O O O Hf O O Hf O O O O Hf Hf O Hf Hf O O O O O O O Hf Hf Hf O O O Hf O O O O Hf O O O O O Hf Hf O O O O Hf O O O Hf Hf O O Hf Hf O O O Hf O Hf O O Hf Hf O Hf O Hf O O O Ti O O O O O O O Eu O Ti O O Ti Eu Ti Ti O O Ti O O O", "tags": "11111101011001100110110011000111111010000000110010101101010001010100000021221212222211112112111112211221111222121222221121212211222221111121221111111111111111111111111", "positions_angstrom": [[1.838, 5.006, 12.539], [7.1, 7.203, 16.967], [9.662, 9.933, 11.197], [1.5, 0.564, 10.262], [9.707, 4.848, 11.498], [1.925, 9.063, 15.293], [4.453, 9.65, 7.203], [10.543, 1.093, 14.372], [8.537, 1.467, 6.754], [8.76, 7.214, 10.96], [3.134, 4.616, 11.648], [7.376, 3.233, 5.441], [0.946, 4.693, 7.443], [5.069, 3.989, 17.2], [5.847, 0.016, 11.033], [6.876, 3.673, 9.365], [5.668, 2.308, 6.966], [6.962, 6.0, 15.786], [1.769, 2.156, 10.706], [7.638, 4.477, 6.482], [7.431, 4.823, 10.347], [6.961, 2.124, 9.875], [7.037, 1.801, 6.226], [3.736, 7.984, 9.262], [9.755, 2.262, 15.315], [0.057, 10.338, 9.915], [4.227, 7.091, 6.855], [0.634, 2.072, 7.035], [2.06, 8.692, 7.336], [6.784, 8.224, 20.53], [4.329, 4.974, 12.777], [3.501, 5.542, 10.333], [8.329, 5.869, 15.006], [0.782, 2.247, 12.013], [10.163, 7.249, 17.273], [10.15, 5.696, 7.467], [9.044, 8.552, 11.81], [1.544, 3.213, 7.772], [5.978, 0.838, 9.613], [6.539, 0.26, 5.849], [0.088, 8.867, 9.169], [5.784, 6.479, 8.832], [7.687, 3.846, 7.98], [4.573, 2.698, 8.092], [6.308, 9.911, 12.478], [4.576, 6.73, 9.924], [0.469, 8.68, 7.587], [9.09, 5.178, 6.342], [5.337, 7.097, 11.297], [5.279, 3.87, 9.007], [7.617, 8.981, 12.39], [10.352, 9.984, 6.811], [3.105, 2.992, 11.245], [6.962, 0.96, 15.063], [9.738, 0.863, 8.941], [1.315, 1.58, 13.385], [5.798, 6.813, 7.224], [8.87, 5.642, 10.432], [4.536, 1.378, 9.048], [9.944, 0.983, 7.341], [3.575, 8.362, 7.673], [6.433, 4.688, 16.667], [6.461, 5.6, 6.395], [5.229, 2.795, 18.316], [6.073, 9.755, 7.066], [8.185, 2.025, 15.063], [9.519, 5.755, 8.96], [6.605, 8.215, 6.914], [3.15, 3.108, 7.431], [6.627, 10.364, 8.482], [1.504, 2.949, 9.36], [10.481, 7.232, 7.07], [4.942, 1.596, 22.576], [10.146, 5.126, 20.732], [1.44, 8.317, 23.966], [1.437, 9.571, 22.382], [2.412, 2.529, 14.126], [6.689, 5.732, 22.865], [5.263, 8.867, 13.218], [1.442, 6.845, 22.578], [6.688, 4.357, 24.336], [8.436, 9.573, 22.383], [10.189, 5.734, 22.866], [4.942, 3.065, 23.967], [2.07, 8.394, 18.099], [1.62, 4.226, 20.312], [1.478, 9.433, 20.243], [4.663, 10.347, 18.719], [8.439, 6.848, 22.575], [8.87, 2.455, 19.575], [6.359, 3.011, 20.569], [1.443, 4.319, 22.386], [6.504, 0.245, 20.668], [4.012, 3.758, 16.006], [4.952, 1.539, 19.921], [10.302, 1.402, 18.675], [4.898, 4.406, 20.227], [3.191, 1.918, 24.393], [3.189, 4.358, 24.344], [5.678, 1.732, 15.678], [8.165, 4.009, 20.326], [10.185, 1.919, 24.393], [3.192, 7.169, 24.393], [8.28, 5.463, 18.898], [6.655, 0.607, 13.506], [3.144, 10.035, 17.429], [1.381, 5.75, 18.985], [6.689, 9.609, 24.341], [8.44, 1.6, 22.567], [4.94, 6.847, 22.574], [3.433, 0.251, 20.815], [10.187, 0.483, 22.866], [3.147, 6.742, 18.665], [6.688, 7.166, 24.392], [10.19, 7.168, 24.392], [4.946, 9.572, 22.381], [4.937, 4.32, 22.384], [3.189, 0.483, 22.866], [2.7, 6.419, 16.693], [10.183, 10.719, 20.724], [1.439, 1.595, 22.582], [10.002, 6.558, 19.119], [4.941, 8.317, 23.965], [8.381, 7.967, 18.877], [3.19, 9.61, 24.334], [8.44, 3.067, 23.962], [4.909, 9.062, 20.347], [5.066, 7.536, 18.902], [8.44, 4.325, 22.38], [6.694, 1.916, 24.39], [8.439, 8.317, 23.967], [10.188, 4.36, 24.337], [6.692, 0.48, 22.865], [3.078, 8.178, 20.374], [1.008, 2.854, 19.227], [8.488, 8.867, 16.887], [8.478, 9.519, 20.23], [3.519, 2.97, 20.4], [1.44, 3.068, 23.97], [3.28, 5.57, 20.696], [3.19, 5.73, 22.87], [10.185, 9.61, 24.338], [10.361, 8.186, 20.277], [6.544, 5.618, 20.644], [3.863, 1.859, 15.234], [10.354, 3.612, 14.739], [5.794, 6.358, 14.705], [1.492, 10.687, 18.718], [3.933, 0.378, 14.174], [3.41, 7.293, 13.794], [10.097, 8.245, 13.049], [1.655, 10.493, 13.076], [2.748, 5.119, 14.612], [4.333, 9.024, 16.188], [0.442, 9.532, 14.131], [10.127, 1.916, 16.832], [2.905, 1.257, 16.615], [1.231, 7.487, 16.269], [9.948, 5.401, 13.544], [3.799, 9.104, 14.486], [5.006, 6.781, 13.078], [7.34, 10.121, 15.924], [4.464, 5.108, 18.318], [6.845, 6.909, 19.07], [0.921, 6.479, 14.861], [8.871, 10.269, 18.393], [9.954, 9.214, 15.651]]}, "run_times": ["melt and quench of 2 cells with the learned potential PET-MAD, 64 runs (167 atoms): 2,162 to 5,588 s each on 4 vCPUs (AMD EPYC, Intel Xeon).", "r²SCAN relaxation in VASP, 128 runs (167 atoms): 905 to 18,581 s each on 16 vCPUs (AMD EPYC, Intel Xeon).", "HSE06 single point in VASP, 4 runs (167 atoms): 1,545 to 2,309 s each on 16 vCPUs (AMD EPYC)."]}